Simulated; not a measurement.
{"formula": "Co5RuGa6", "space_group": "Cmmm", "property": "Bader charges", "method": {"name": "r²SCAN, with Bader's analysis of the density", "program": "our DFT code", "known_error": "In our tests on over 100 crystals, our DFT code's and VASP's mean charges of an element differed by 0.01 e in the median, and by about 0.3 e at most, in perchlorates, where our DFT code's match a calculation with all the electrons."}, "notes": ["A Bader charge is not an oxidation state: in a salt it's usually smaller, and in an alloy it also counts how the atoms share the space.", "Our own script averages the atoms' charges, and gives any maximum of the density on a bond between two like atoms of a non-metal or metalloid to those atoms.", "Electrons between the atoms, as in an electride, count as an atom's unless the density has a maximum there.", "The remaining notes are on the crystal's structure and ground state.", "r²SCAN puts the magnetic metals Cr, Fe and Co too low in energy beside many of their compounds, so one that has been made can seem unstable, most of all where that element is among its competing phases.", "r²SCAN can give a metal moments that are too large, or that the real one lacks, and can choose the wrong order."], "caution": "The crystal's structure or ground state is in some doubt; see the notes after the results.", "values": {"mean_charges_e": {"Co": -0.31, "Ru": -0.76, "Ga": 0.38}, "mean_basin_volumes_Å3": {"Co": 12.0, "Ru": 16.0, "Ga": 11.3}}, "structure": {"cell": {"a": 4.06, "b": 12.191, "c": 5.794}, "sites": [["Co", "2a", 0, 0, 0], ["Co", "4i", 0, 0.3326, 0], ["Co", "4j", 0, 0.3312, 0.5], ["Ru", "2d", 0, 0, 0.5], ["Ga", "4l", 0, 0.5, 0.2424], ["Ga", "8n", 0, 0.1691, 0.2477]], "relaxed_in": "r²SCAN", "starting_structure": "a calculated one from the Alexandria database"}, "ground_state": {"method": "r²SCAN", "program": "our DFT code", "energy_above_hull_meV_per_atom": 24, "magnetic_order": "antiferromagnetic"}, "notes_on_the_results": {"notes": ["The remaining notes are on the crystal's structure and ground state.", "In its magnetic order, a distortion strains the crystal by up to 0.4%, which is averaged out in the structure that is given."]}, "run_times": {"this_property": ["Our DFT code, r²SCAN single point with Bader charges (24 atoms, 288 k-points, spin-polarised): 3.8 min on 16 vCPUs (AMD EPYC)."]}}